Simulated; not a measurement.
{"formula": "V5Zn", "space_group": "Cmmm", "property": "electric field gradients and quadrupole couplings", "method": {"name": "r²SCAN", "program": "dft", "known_error": "In our tests on 74 crystals, none a known magnet or with a U, 83 quadrupole couplings lay typically 10% from the measured ones, but small ones can be far off, and in four salts with nearly degenerate d orbitals Fe's Mössbauer splittings were mostly 1.6 to 3 times too large."}, "notes": ["The gradients are for atoms at rest. Vzz is the tensor's principal value of largest size. A coupling is the size of eQVzz/h, for the isotope's tabulated quadrupole moment Q (Stone, IAEA, INDC(NDS)-0833, 2021). A site's number counts its element's sites in the structure's order.", "The gradients are those of the magnetic state, whose order, uneven filling of the orbitals or slight distortion can give a site a gradient or an asymmetry that the structure's symmetry forbids. Where it makes a site's atoms differ, the largest is given. An NQR line leaves out the hyperfine field of that order, which would split it.", "The remaining notes are on the crystal's structure and ground state.", "r²SCAN's large moments on V made several metals' volumes over 5% too large in our tests."], "caution": "Some of these results are doubtful; see the notes after them.", "structure": {"cell": {"a": 4.284, "b": 12.432, "c": 3.088}, "sites": [["V", "2a", 0, 0, 0], ["V", "4i", 0, 0.3249, 0], ["V", "4j", 0, 0.1629, 0.5], ["Zn", "2c", 0.5, 0, 0.5]], "relaxed_in": "r²SCAN", "starting_structure": "a calculated one from the Alexandria database"}, "values": {"sites": {"V1": {"Vzz_1e21_V_per_m2": 0.78, "asymmetry": 0.3, "Vzz_axis": "along a", "isotope": "51V", "quadrupole_coupling_size_MHz": 0.982, "highest_NQR_line_MHz": 0.209}, "V2": {"Vzz_1e21_V_per_m2": -2.32, "asymmetry": 0.19, "Vzz_axis": "along a", "isotope": "51V", "quadrupole_coupling_size_MHz": 2.92, "highest_NQR_line_MHz": 0.624}, "V3": {"Vzz_1e21_V_per_m2": 2.42, "asymmetry": 0.98, "isotope": "51V", "quadrupole_coupling_size_MHz": 3.04, "highest_NQR_line_MHz": 0.584}, "Zn": {"Vzz_1e21_V_per_m2": 2.74, "asymmetry": 0.82, "isotope": "67Zn", "quadrupole_coupling_size_MHz": 8.08, "highest_NQR_line_MHz": 2.2}}}, "ground_state": {"method": "r²SCAN", "program": "dft", "energy_above_hull_meV_per_atom": 10, "magnetic_order": "antiferromagnetic"}, "notes_on_the_results": {"notes": ["By Löwdin's projections, V1's d orbitals hold 4.06 electrons, and dxy + dx²−y² − (dxz + dyz)/2 − dz² is −0.01, with z along the axis of Vzz; V2's d orbitals hold 3.99 electrons, and dxy + dx²−y² − (dxz + dyz)/2 − dz² is −0.02, with z along the axis of Vzz; V3's d orbitals hold 4.09 electrons, and dxy + dx²−y² − (dxz + dyz)/2 − dz² is −0.03, with z along the axis of Vzz. These counts move charge from anions to cations, so they compare only between sites with like neighbours, and to about 0.03 electron. A positive imbalance makes Vzz more positive, but uneven p orbitals, which aren't counted, often outweigh it.", "At Zn, a coarser mesh of k-points may change the gradient by up to a quarter, or by 0.04 × 10²¹ V/m² where it is small.", "Where the asymmetry is near 1, Vzz's sign and axis say little.", "The remaining notes are on the crystal's structure and ground state.", "Only some starts reach its moments, and DFT often gives such a metal moments that the real one lacks, so this one's may not be real."]}, "run_times": {"this_property": ["r²SCAN single point with electric field gradients, 2 runs (12 atoms, spin-polarised): 29 s (540 k-points) and 51 s (1,125 k-points) on 16 vCPUs (AMD EPYC).", "r²SCAN single point (12 atoms, 540 k-points, spin-polarised): 37 s on 16 vCPUs (AMD EPYC).", "Together these used 31 vCPU-minutes."]}}